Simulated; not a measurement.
{"formula": "CaZnGeO4", "space_group": "Cmcm", "property": "large polarons", "method": {"name": "r²SCAN, by Fröhlich's model and Feynman's solution of it, from the band masses, the Born charges and the vibrations at Γ", "program": "dft", "known_error": "In our tests on six simple semiconductors and halides, the electrons' coupling lay within 20% of the value that follows from measurements in five (listed by Devreese, arXiv:cond-mat/0004497) and was half of it in CuCl (whose measured phonon we took from memory), and holes, edges of d or f bands and compounds of Pb, Bi or Po weren't tested."}, "notes": ["Masses are in electron masses, at the polar phonons' energy from each band edge, and α is the Fröhlich coupling. The model leaves out short-range forces, which can trap a carrier whatever its α.", "The remaining notes are on the crystal's structure and ground state.", "The gap in r²SCAN is typically 20 to 30% too narrow, by our tests."], "caution": "Some of these results are doubtful; see the notes after them.", "structure": {"cell": {"a": 6.075, "b": 9.252, "c": 6.37}, "sites": [["Ca", "4a", 0, 0, 0], ["Zn", "4c", 0, 0.3435, 0.25], ["Ge", "4c", 0, 0.6414, 0.25], ["O", "8f", 0, 0.2516, 0.5232], ["O", "8g", 0.2205, 0.5146, 0.25]], "relaxed_in": "r²SCAN", "starting_structure": "a calculated one from the Alexandria database"}, "values": {"electron_frohlich_coupling": 1.67, "electron_polaron_binding_meV": 106, "electron_polaron_mass_m_e": 0.47, "hole_frohlich_coupling": 5.37, "hole_polaron_binding_meV": 375, "hole_polaron_mass_m_e": null, "mean_longitudinal_polar_phonon_meV": 62}, "ground_state": {"method": "r²SCAN", "program": "dft", "energy_above_hull_meV_per_atom": 36, "magnetic_order": "none"}, "notes_on_the_results": {"notes": ["ε∞ is 3.37 and ε₀ is 8.89, and 1/ε∞ − 1/ε₀, as a mean over directions, is 0.183. The longitudinal polar modes that screen most lie between 34 and 100 meV.", "Electrons, at Γ: the conductivity mass is 0.35, and α uses ⟨√m⟩² = 0.35. Summed over the polar modes, α is 1.67, and with a mean phonon of 62 meV the length √(ħ/2mω) is 13.2 Å. The polaron is bound by 106 meV, and its mass is 0.47.", "Holes, at Γ: the conductivity mass is 2.9, and α uses ⟨√m⟩² = 4.1. Summed over the polar modes, α is 5.37, and with a mean phonon of 64 meV the length √(ħ/2mω) is 3.8 Å. The polaron is bound by 375 meV, and its mass is 160. With the band's anisotropy, the coupling is taken to add to the polaron's mass as α = 8.81 would in a round band. By direction and band, the masses run from about 1.2 to 61 or more, so one mass stands for them only roughly. The polaron's mass counts as no value, since at so strong a coupling it rises steeply with any error in α, and the carrier may trap itself."]}, "run_times": {"this_property": ["r²SCAN DFPT Γ-point phonons, permittivity and Born charges with their ground state (14 atoms, 48 k-points, further k-points of its own for the field's response): 31 s on 16 vCPUs (Intel Xeon).", "r²SCAN single point with band energies (14 atoms, 48 k-points, bands at 56 k-points): 20 s on 4 vCPUs (Intel Xeon).", "Together these used 9.6 vCPU-minutes."]}}